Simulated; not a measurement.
{"formula": "PbMg2Cl6", "space_group": "P-31m", "property": "refractive index and optical absorption", "method": {"name": "r²SCAN+rVV10 by independent particles, moved to HSE06's gap, without excitons, local fields, phonons or spin–orbit coupling", "program": "dft", "known_error": "In our tests on 54 crystals with direct gaps over 1.2 eV, it missed the refractive index measured below the gap by 3% on average, while Abbe numbers were about a quarter too high, and absorption near the edge was often only half the measured."}, "notes": ["The onsets share the error of HSE06's gap. In our tests on ten halides of Tl or Pb, HSE06 without spin–orbit coupling missed the measured gap by 0.3 eV on average, either way.", "In our tests on five halides of Tl or Pb, HSE06's gap with the coupling was 0.4 to 1.0 eV narrower than the measured one.", "Coordinates of k are in the reciprocal axes of the conventional cell.", "The remaining notes are on the crystal's structure and ground state.", "Without spin–orbit coupling, the gap in r²SCAN+rVV10 of a halide of Tl or Pb is typically about 10% too narrow.", "With spin–orbit coupling a gap in r²SCAN+rVV10 is usually too narrow, so it needn't be nearer the real one than the gap without."], "caution": "Some of these results are doubtful; see the notes after them.", "structure": {"cell": {"a": 6.466, "c": 6.155}, "sites": [["Pb", "1a", 0, 0, 0], ["Mg", "2d", "1/3", "2/3", 0.5], ["Cl", "6k", 0.3659, 0, 0.2706]], "relaxed_in": "r²SCAN+rVV10", "starting_structure": "a calculated one from the Alexandria database"}, "values": {"refractive_index_at_long_wavelengths": 1.85, "electronic_permittivity": 3.44, "refractive_index_at_589_nm": 1.9, "refractive_index_at_589_nm_by_polarisation": {"across c": 1.89, "along c": 1.9}, "birefringence_at_long_wavelengths": 0.004, "birefringence_at_589_nm": 0.005, "abbe_number": 29, "onset_of_direct_absorption_at_1_per_μm_eV": 5.31, "onset_above_band_gap_eV": 0.05, "onset_of_direct_absorption_at_10_per_μm_eV": 5.39, "direct_absorption_at_589_nm_per_μm": 0, "efficiency_of_an_ideal_solar_cell_0.5_μm_thick_by_direct_absorption_percent": 0.0}, "ground_state": {"method": "r²SCAN+rVV10", "program": "dft", "energy_above_hull_meV_per_atom": 23, "magnetic_order": "none"}, "notes_on_the_results": {"notes": ["Every transition is moved up by 0.55 eV, which makes the least direct gap 5.31 eV, as in HSE06. The band gap in HSE06 is 5.26 eV, and without phonons nothing is absorbed between the two.", "The transition across r²SCAN+rVV10's least direct gap, at a point near k = (0.33, 0.32, 0.18), is allowed: its Kane energy 2|p|²/m is 4.10 eV, as a mean over polarisations (6.2 across c and 0.00 along c). That is summed over the 2 transitions within about 0.03 eV of the lowest.", "The polarisations' onsets lie close together: their spread, from where one reaches 1 per μm to where all do, is 0.05 eV.", "Up to 12 eV, the mean ε₂, smoothed by 0.1 eV, has peaks of 4.3 at 5.8 eV, 5.9 at 6.7 eV and 5.6 at 11.2 eV.", "Spin–orbit coupling, which is left out, narrows the least direct gap by 1.07 eV, and may move the onsets by as much."]}, "run_times": {"this_property": ["HSE06 single point with band energies (9 atoms, 3×3×3 k-mesh, bands at 6 k-points): 7 s on 16 vCPUs (AMD EPYC).", "r²SCAN+rVV10 single point with independent-particle optics (9 atoms, 96 k-points, 80 bands, k·p interpolation between the k-points): 44 s on 4 vCPUs (Intel Xeon).", "r²SCAN+rVV10 single point with independent-particle optics (9 atoms, 96 k-points, 1 k-point for the optics, 24 empty bands): 10 s on 4 vCPUs (AMD EPYC).", "Together these used 5.5 vCPU-minutes."]}}